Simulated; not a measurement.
{"formula": "LaBiCu2O2S2", "space_group": "P4mm", "property": "doping limits", "method": {"name": "r²SCAN supercells of the charged native defects, at one k-point, corrected for their size, and set against HSE06's band edges", "program": "VASP 6.6.1, with our DFT code for the band edges and the permittivity, and pydefect 0.10.1 for the correction", "known_error": "Where two crystals' limits differed by 0.75 eV or more, the one with the lower value had reached the higher measured carrier density in 26 of 26 p-type pairs, mostly against three oxides, and 36 of 47 n-type ones, and in wide gaps the limits can be too hopeful by 0.7 eV or more."}, "notes": ["A limit is the Fermi level at which the first of these native defects costs nothing, and says nothing of whether a dopant dissolves or is shallow.", "The remaining notes are on the crystal's structure and ground state.", "r²SCAN binds monovalent Cu in oxides too weakly against divalent Cu and the metal, by about 0.1 eV for each Cu atom in our test against measurement. So it makes Cu₂O unstable against CuO and Cu, though the real one is stable.", "The ground state's two gaps alone don't show whether spin–orbit coupling has inverted the bands.", "r²SCAN puts Cu's and Ag's filled d levels too high, so such a compound's gap is typically 0.6 to 1.1 eV too narrow, and can close.", "With spin–orbit coupling a gap in r²SCAN is usually too narrow, unless the bands are inverted, so it needn't be nearer the real one than the gap without."], "values": {"host_band_gap_eV": 1.42, "p_type_limit_above_valence_band_eV": -0.14, "n_type_limit_below_conduction_band_eV": 0.38, "growth_for_these_limits": "the best for each doping", "are_only_lower_bounds": true}, "structure": {"cell": {"a": 3.924, "c": 8.579}, "sites": [["La", "1a", 0, 0, 0], ["Bi", "1b", 0.5, 0.5, 0.2965], ["Cu", "2c", 0.5, 0, 0.6567], ["O", "2c", 0.5, 0, 0.1614], ["S", "1a", 0, 0, 0.5071], ["S", "1b", 0.5, 0.5, 0.8286]], "relaxed_in": "r²SCAN", "starting_structure": "a calculated one from the Open Quantum Materials Database"}, "ground_state": {"method": "r²SCAN", "program": "our DFT code", "energy_above_hull_meV_per_atom": 2, "magnetic_order": "none"}, "notes_on_the_results": {"notes": ["The limits are from vacancies of La, Bi, Cu, O and S; interstitial La, Bi, Cu, O and S; the antisites O on La, O on Cu, O on Bi, S on La, S on Cu, S on Bi, La on O, La on S, La on Cu, Cu on O, Cu on S, Bi on O, Bi on La, Bi on Cu, Cu on La, Cu on Bi and Bi on S. Net charges are in brackets, with any spin. With its electrons paired, each is taken at its usual charges, or, if it has none, at growing charges of both signs, up to one that is too great for it, and beyond 4 only as far as its ions' full charges lead. Unpaired electrons are tried where one of those states has a level for them. A listed state needn't be the defect's stable one anywhere in the gap, and at a high charge may include carriers that the host traps beside it. The supercell has 64 atoms, and its images lie 11.1 Å apart. There, at one mean-value k-point, away from Γ, VASP relaxed 156 defect structures with PBEsol, and then, with r²SCAN, each defect's best at each charge that it held. A relaxation stops, often at its first step in the second functional, once it is predicted to gain under 4 meV more in the first or 8 meV in the second, and that gain is counted. One that runs out of steps may have up to 50 meV left. The size correction (after Kumagai and Oba) uses a static permittivity of 22 to 44 by axis.", "Aligned by the mean electrostatic potential, HSE06's valence-band top lies 0.66 eV below r²SCAN's, and its conduction-band bottom 0.01 eV above r²SCAN's, whose gap is 0.75 eV with the supercell's settings. These values leave out spin–orbit coupling, which narrows the ground state's gap by 0.22 eV. The chemical potentials are bounded by the crystal's competing phases, calculated in our DFT code with r²SCAN at 0 K, and by O₂ at 1000 K and 1 bar, with free energies from CODATA and the NIST-JANAF tables. Any lower form of its own formula is ignored. These energies put the crystal 2 meV per atom above its competing phases of other formulas, which is within the functional's error, so it is taken as level with them, which narrows the chemical potentials' range or fixes them.", "p-type limit: −0.14 eV, counted from the valence-band top into the gap, and so inside the band. Only with the Fermi level there would the O vacancy (2+) cost nothing. By HSE06's edges that is too near the edge to tell whether p-type doping is hindered. This is with chemical potentials, counted from the elements at 0 K, of −6.09 eV for La, −0.07 eV for Bi, 0.00 eV for Cu, −2.29 eV for O and −0.68 eV for S, in equilibrium with elemental Cu, solid BiCuOS from OQMD, solid LaCuOS from the Materials Project, solid BiCuS₂ from the Materials Project and solid La₂O₂(SO₄) from the Materials Project. The limit depends on how stable solid BiCuOS really is, for which only a predicted structure was used.", "In that growth, with the Fermi level at the valence-band top, the formation energies, in the order in which the donors would pin it, are 0.27 eV for the O vacancy (2+), 0.15 eV for interstitial Cu (+), 0.37 eV for the S vacancy (2+), 0.78 eV for Cu on O (3+), 1.68 eV for Bi on O (5+), 1.01 eV for Bi on Cu (2+), 1.60 eV for interstitial Bi (3+), 3.04 eV for La on S (5+), 2.53 eV for Bi on O (4+, spin 1/2), 3.30 eV for La on O (5+), 2.85 eV for Bi on O (3+), 4.31 eV for La on S (4+, spin 1/2), 3.31 eV for interstitial La (3+), 4.41 eV for La on O (4+, spin 1/2), 2.28 eV for Cu on O (2+, spin 1/2), 1.16 eV for Cu on S (+), 2.67 eV for interstitial Bi (2+, spin 1/2), 4.11 eV for La on S (3+), 2.81 eV for La on Cu (2+), 5.43 eV for La on O (3+), 1.90 eV for the O vacancy (+, spin 1/2), 2.07 eV for Bi on Cu (+, spin 1/2), 4.32 eV for Bi on O (2+, spin 1/2), 2.37 eV for Cu on O (+), 2.72 eV for S on Bi (+), 5.80 eV for La on S (2+, spin 1/2), 3.10 eV for S on Cu (+), 3.95 eV for S on La (+), 5.55 eV for Bi on O (+) and 7.53 eV for La on S (+). Where a defect costs more at a greater charge, by these energies it never takes that charge with the Fermi level in the gap. For a lower form of Bi on O (2+, spin 1/2) there is only a rough estimate from PBEsol, by which it would pin the Fermi level later. Around the O vacancy (2+), its 2 nearest Bi (at first 2.28 Å away) move about 0.35 Å outwards, its 2 nearest La (at first 2.40 Å away) move about 0.1 Å outwards, and its 4 nearest O (at first 2.77 Å away) move about 0.15 Å inwards.", "n-type limit: 0.38 eV, counted from the conduction-band bottom into the gap. With the Fermi level there, the Cu vacancy (−) costs nothing. This is with chemical potentials, counted from the elements at 0 K, of −6.02 eV for La, 0.00 eV for Bi, 0.00 eV for Cu, −2.33 eV for O and −0.72 eV for S, in equilibrium with elemental Bi, elemental Cu, solid BiCuOS from OQMD, solid LaCuOS from the Materials Project and solid BiCuS₂ from the Materials Project.", "In that growth, with the Fermi level at the conduction-band bottom, the formation energies, in the order in which the acceptors would pin it, are −0.38 eV for the Cu vacancy (−), −0.03 eV for the La vacancy (3−), 0.33 eV for the Bi vacancy (3−), 0.55 eV for Cu on La (2−), 0.32 eV for Cu on La (−, spin 1/2), 0.96 eV for Cu on Bi (2−), 1.55 eV for O on Cu (3−), 1.87 eV for S on La (3−), 3.34 eV for S on La (5−), 2.17 eV for O on Bi (3−), 3.17 eV for O on Bi (4−, spin 1/2), 3.23 eV for O on La (4−, spin 1/2), 1.68 eV for O on Cu (2−, spin 1/2), 4.21 eV for O on Bi (5−), 3.38 eV for Cu on S (4−, spin 1/2), 1.82 eV for interstitial O (2−), 2.97 eV for Cu on S (3−), 1.09 eV for Cu on Bi (−, spin 1/2), 3.42 eV for O on La (3−), 2.82 eV for interstitial S (2−), 2.93 eV for Cu on S (2−, spin 1/2), 1.74 eV for O on Cu (−), 1.84 eV for Bi on S (−), 2.19 eV for interstitial O (−, spin 1/2), 2.61 eV for Cu on S (−), 3.32 eV for interstitial S (−, spin 1/2), 3.62 eV for S on La (−), 6.91 eV for Bi on O (−), 7.17 eV for O on Bi (−) and 11.12 eV for La on O (−). Where a defect costs more at a greater charge, by these energies it never takes that charge with the Fermi level in the gap. For La on O (3−), La on S (−), La on S (3−) and Bi on O (3−) there is only a rough estimate from PBEsol, by which each would pin the Fermi level later. Around the Cu vacancy (−), its 4 nearest S (at first 2.34 to 2.45 Å away) move about 0.05 Å outwards, and its 4 nearest Cu (at first 2.77 Å away) move about 0.1 Å inwards.", "Interstitial Bi (5+), interstitial Bi (4+), O on La (+), O on Cu (+), O on Bi (+), S on La (3+), S on La (2+), S on Cu (3+), S on Cu (2+), Cu on S (3+), Cu on S (2+), Bi on La (2+), Bi on La (+), Bi on Cu (4+), Bi on Cu (3+), O on La (−) and O on Bi (2−) are left out, since each doesn't hold that charge here, and takes electrons from the valence band or from distant atoms. La on O (+), the S vacancy (2−), the S vacancy (−), O on La (5−), Cu on O (−) and Bi on O (2−) are left out, since each doesn't hold that charge here, and gives electrons to the conduction band or to distant atoms. S on La (4−) is left out, since it gave no energy, so a limit may in truth lie deeper in the gap. Whether a defect holds a charge was tested only in PBEsol or r²SCAN, so a state that is left out might be held with the Fermi level between r²SCAN's band edge and HSE06's. The p-type limit lies beyond r²SCAN's own band edge, so such a state could pin the Fermi level sooner. One of the runs for O on La (5−) gave no usable energy, so a cheaper form may have been missed. A hole or an electron in a wide orbital that is made of a band's own states is taken to move with that band's edge from r²SCAN to HSE06. The formation energies above include that change, which is 0.66 eV for the O vacancy (+, spin 1/2), 1.31 eV for S on La (+), 1.31 eV for S on Cu (+), 0.02 eV for La on S (+), 0.01 eV for La on S (2+, spin 1/2), 0.66 eV for La on S (4+, spin 1/2), 0.66 eV for Cu on O (2+, spin 1/2) and 0.02 eV for La on O (−)."]}, "run_times": {"this_property": ["Our DFT code, r²SCAN single point, 2 runs (8 atoms): 11 s (64 k-points) and 16 s (294 k-points) on 4 vCPUs (Intel Xeon).", "Our DFT code, HSE06 single point (8 atoms, 128 k-points): 41 s on 16 vCPUs (Intel Xeon).", "Our DFT code, r²SCAN single point with band energies (8 atoms, 128 k-points, bands at 4 k-points): 11 s on 4 vCPUs (Intel Xeon).", "Our DFT code, r²SCAN DFPT Γ-point phonons, permittivity and Born charges with their ground state (8 atoms, 294 k-points, further k-points of its own for the field's response): 53 s on 16 vCPUs (AMD EPYC).", "pydefect, finite-size charge corrections, 215 runs: 2 to 5 s each on 4 vCPUs, summing to 9.2 min.", "Its runs, timed or not, include those on the perfect crystal, and any on an element, but not those behind its hull of competing phases."]}}